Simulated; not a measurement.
{"formula": "Ni2BiTe", "space_group": "P-6m2", "property": "electric field gradients and quadrupole couplings", "method": {"name": "r²SCAN", "program": "our DFT code", "known_error": "In our tests on 74 crystals, 83 quadrupole couplings of various elements lay typically 10% from the measured ones, and within 25% four times in five, though small ones can be far off."}, "notes": ["The gradients are for atoms at rest. Vzz is the tensor's principal value of largest size. A coupling is the size of eQVzz/h, for the isotope's tabulated quadrupole moment Q (Stone, IAEA, INDC(NDS)-0833, 2021, and for Bi arXiv:2503.19488). The gradients are calculated with harder PAW data than usual, which can change the gradients at elements other than Bi by about a tenth.", "Spin–orbit coupling is left out, which can move the gradients at and beside Bi and Te. In our tests it moved some heavy elements' by next to nothing, and Bi's in Bi₂Se₃ by over half.", "The gradient at Ni is less sure than the known error says. In our repeats of gradients over 0.3 × 10²¹ V/m² that passed our other checks, our DFT code's and VASP's sizes differed by over a quarter at 17 of 48 sites of Ni and 12 of 44 of Ir, against 4% of all others."], "caution": "Some of these results are doubtful; see the notes after them.", "structure": {"cell": {"a": 4.053, "c": 5.26}, "sites": [["Ni", "2g", 0, 0, 0.2572], ["Bi", "1c", "1/3", "2/3", 0], ["Te", "1f", "2/3", "1/3", 0.5]], "relaxed_in": "r²SCAN", "starting_structure": "a calculated one, made by putting other elements into a structure from the Materials Project or the Crystallography Open Database and relaxing it with the learned potential PET-OMat"}, "values": {"sites": {"Ni": {"Vzz_1e21_V_per_m2": -2.6, "asymmetry": 0.0, "isotope": "61Ni", "quadrupole_coupling_size_MHz": 10.2, "highest_NQR_line_MHz": 5.1}, "Bi": {"Vzz_1e21_V_per_m2": 27.6, "asymmetry": 0.0, "Vzz_axis": "along c", "isotope": "209Bi", "quadrupole_coupling_size_MHz": 281, "highest_NQR_line_MHz": 46.9}, "Te": {"Vzz_1e21_V_per_m2": null}}}, "ground_state": {"method": "r²SCAN", "program": "our DFT code", "energy_above_hull_meV_per_atom": 34, "magnetic_order": "none"}, "notes_on_the_results": {"notes": ["In 10²¹ V/m², Vzz comes out as +0.25 (asymmetry 0.00) at Te. That isn't given as a value, since it changes much with the k-points.", "By Löwdin's projections, Bi's p orbital along the axis of Vzz holds 1.04 electrons, and the two across it 1.14 each on average. These counts move charge from anions to cations, so they compare only between sites with like neighbours, and to about 0.03 electron. In our tests an imbalance of under 0.2 electron followed the gradient poorly.", "At Ni, a coarser mesh of k-points may change the gradient by up to a quarter, or by 0.04 × 10²¹ V/m² where it is small."]}, "run_times": {"this_property": ["Our DFT code, r²SCAN single point with electric field gradients (4 atoms, 16,464 k-points, 800 eV cutoff): 77 s on 16 vCPUs (Intel Xeon).", "Our DFT code, r²SCAN single point with electric field gradients (4 atoms, 6,400 k-points, 800 eV cutoff): 1.7 min on 4 vCPUs (Intel Xeon).", "Our DFT code, r²SCAN single point (4 atoms, 3,328 k-points): 45 s on 4 vCPUs (Intel Xeon).", "Together these used 30 vCPU-minutes."]}}